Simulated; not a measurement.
{"fragment": "cyclo[C(CHC)CHCHCHCH]", "formula": "C7H5", "face": "RuAl(100)", "about": "Part of a network of reactions for the thermal atomic layer deposition of RuAl on itself. The slab was cut from the crystal at rev-vdW-DF2's lattice (a = 2.993 Å), and is 8.8 Å thick, with its lowest 57% of atoms held and Al outermost. In rev-vdW-DF2 it had the lowest surface energy of 8 endings of 5 low-index faces that aren't polar, each in its smallest cell, at chemical potentials midway between those of the film's equilibria with its two neighbouring solids. In rev-vdW-DF2's tests of this slab with Cl, CO and an adatom, a finer k-mesh than the energies' moved an energy of adsorption by up to 0.02 eV (0.9%), a wider cell (where the site was the same) by 0.02 eV (0.9%), and more held layers by 0.02 eV (1.2%), where the percentages are of those energies' mean size.", "method": "Plane-wave PAW DFT. rev-vdW-DF2 made the structures and vibrations, from starts that learned potentials proposed, and r²SCAN+rVV10, optB88-vdW and RPBE are single points on those structures. optB88-vdW is close kin to rev-vdW-DF2, so their agreement shows little, and RPBE has no dispersion, so it binds large fragments too weakly. A star marks what is adsorbed. Each fragment is alone in its cell on a clean face, where a film that grows is crowded and rough. Energies are electronic, with no zero-point energy unless they say so. The slab is Al48Ru36, with its lowest 48 atoms held, in a cell of 1.07 nm² by 25 Å, with a dipole correction. Its k-mesh is 2×2 shifted for structures and 3×3 for energies, which are extrapolated from a Gaussian smearing of 0.2 eV. Each energy had a search for lower electronic states. rev-vdW-DF2's also tested for a magnet, and the other methods have spin only where it found one. Free molecules and solids were relaxed in rev-vdW-DF2 too, in cells and meshes of their own, and each method has one cutoff for them and the slab. Atoms count as bonded within 1.22 times the sum of their covalent radii plus 0.1 Å, and hollows of different stacking aren't told apart. Wavenumbers are with the slab held still, so by the reduced mass the stretch of a bond to one of its atoms is too low, by up to about half where that atom is much the lighter.", "search": "The learned potential PET-MAD relaxed 112 starts, which were made by docking it at random sites. It then tried 96 changes to the lowest. Another learned potential relaxed 144 more starts. DFT relaxed 3 of the proposed structures.", "known_errors": ["Against 9 binding energies of H, O and small molecules on Ru, Rh and Ir, derived from measurements, the mean absolute error was 0.33 eV (29% of the mean size) in rev-vdW-DF2, 0.49 (43%) in r²SCAN+rVV10, 0.33 (29%) in optB88-vdW and 0.29 (25%) in RPBE. In rev-vdW-DF2, all of them were too strong. RPBE's error is mostly that of NH₃ and two alkanes, which it binds too weakly or not at all. In rev-vdW-DF2, 7 differences between them of over 0.2 eV (0.61 on average) were 25% off, and 100% had the right sign. So rev-vdW-DF2 missed our pass mark (0.2 eV and 25%, with differences under 50% off and 85% right in sign). Trends between faces are barely tested. No measured case had a halogen, a precursor or a large ligand, or was on Mo or a compound.", "A random 75 early fragments were searched again, about three times as hard and from another seed. In rev-vdW-DF2 that found a state over 0.1 eV lower (3% of a mean formation energy) in 6 of them, by at most 0.8 eV. The larger ones among them had had about 50 to 65 starts on PET-MAD, where later ones have 112."], "first_starts_that_became_something_else_on_PET-MAD": {"[C]1[CH][C]2[CH][CH][CH]1[CH]2*": 1, "cyclo[C(CHC)CHCCHCH]* + H*": 1, "cyclo[C(CHC)CCHCHCH]* + H*": 1, "[CH]1[CH][CH]2[C]3[CH][C]32[CH]1*": 1, "others": 1}, "formation_energy_eV": {"reaction": "7 CH4(g) → cyclo[C(CHC)CHCHCHCH]* + 11.5 H2(g)", "rev-vdW-DF2": 8.18, "r²SCAN+rVV10": 9.4, "optB88-vdW": 8.1, "RPBE": 10.1, "range": "2.00 eV, 22% of their mean size (1.30 eV without RPBE)", "signs": "agree"}, "in_rev-vdW-DF2": {"bonded": "C to 2 Al and 1 Ru; C to 1 Al (×2)", "bonds_to_the_slab_Å": {"C1–Al(s)": [1.94, 2.15], "C1–Ru(s)": [2.21], "C2–Al(s)": [2.35], "C5–Al(s)": [2.17]}, "own_bonds_Å": {"C1–C2": 1.39, "C2–C4": 1.47, "C4–C5": 1.44, "C5–C7": 1.46, "C7–C9": 1.41, "C4–C11": 1.41, "C9–C11": 1.42}, "bader_charge_e": -2.19, "bader_charges_e": {"C1": -1.18, "C2": -0.22, "C4": -0.06, "C5": -0.44, "C7": -0.24, "C9": -0.08, "C11": -0.11}, "work_function_eV": {"clean": 3.36, "with_it": 3.59}, "d_band_centre_of_the_bonded_atoms_when_clean_eV": -1.24, "largest_move_of_a_slab_atom_Å": 0.19, "wavenumbers_cm-1": "60 109 129 167 225 240 352 358 436 571 589 619 664 727 741 759 787 825 856 920 980 1027 1066 1163 1194 1223 1324 1338 1388 1392 1443 2948 3041 3088 3100 3116", "poses_and_their_eV_above_it_on_the_structures_mesh": [["C to 2 Al and 1 Ru; C to 1 Al (×2)", 0.0], ["C to 3 Al; C to 1 Al (×3)", 0.03], ["C to 2 Al and 1 Ru; C to 1 Al", 0.25]], "structure_Å": "C1 0.00 0.00 1.02; C2 0.79 -0.33 2.12; H3 0.97 0.45 2.88; C4 1.39 -1.63 2.42; C5 0.73 -2.90 2.22; H6 -0.33 -3.03 2.48; C7 1.72 -3.93 2.46; H8 1.50 -4.99 2.61; C9 2.93 -3.30 2.80; H10 3.86 -3.81 3.04; C11 2.73 -1.89 2.77; H12 3.50 -1.14 2.95; Ru(s) -0.23 -0.61 -1.09; Al(s) -0.69 1.59 0.15; Al(s) 1.92 -0.19 0.06; Al(s) 0.25 -2.75 0.11"}, "run_times": ["a search for a fragment's poses with the learned potential PET-MAD (96 atoms): 725 s on 16 vCPUs (AMD EPYC).", "relaxations with a learned potential, and not DFT (96 atoms): 29 s on one shared H100.", "rev-vdW-DF2 relaxation of a slab, 4 runs (84 to 96 atoms): 28 to 263 s each on 16 vCPUs (AMD EPYC).", "rev-vdW-DF2 single point on a slab, with a search for lower electronic states, 4 runs (84 to 96 atoms): 19 to 277 s each on 16 vCPUs (AMD EPYC).", "r²SCAN+rVV10 single point on a slab, with a search for lower electronic states, 2 runs (84 to 96 atoms): 89 to 139 s each on 16 vCPUs (AMD EPYC).", "optB88-vdW single point on a slab, with a search for lower electronic states, 2 runs (84 to 96 atoms): 42 to 50 s each on 16 vCPUs (AMD EPYC).", "RPBE single point on a slab, with a search for lower electronic states, 2 runs (84 to 96 atoms): 21 to 58 s each on 16 vCPUs (AMD EPYC).", "rev-vdW-DF2 force constants of an adsorbate by finite differences in the DFT code, 2 runs (96 atoms): 884 to 981 s each on 16 vCPUs (AMD EPYC, Intel Xeon)."]}